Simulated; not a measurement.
{"material": "amorphous Dy₂Zn₂O₅ on GaN", "family": "amorphous insulators on GaN and silicon carbide", "design": {"channel": "GaN", "host": "Zn", "guest": "Dy", "share": 0.5, "nitrogen": 0}, "what": "one cell of amorphous Dy₂Zn₂O₅", "formula": "Dy26Zn26O65", "method": "Quenched from the melt with the learned potential PET-MAD, which also gave the vibrations, and relaxed with its cell in r²SCAN (our DFT code). The gap with vibrations is from one snapshot, so its difference from the gap at rest is noisy. A gap is at Γ. It passes over one filled level for every 20 anions, and up to as many empty ones that are spread over fewer than ten atoms. The optical permittivity is from r²SCAN in VASP.", "check_against_measurements": {"summary": "Barriers for holes were compared with 18 photoemission values from three groups, mostly of simple oxides on GaN. A change of insulator within one group's values was 0.63 eV off, against 1.03 eV for predicting no change, but among the metal oxides alone it was hardly better than predicting no change. Barriers for electrons failed the same check (1.6 eV off, no better than no change), and oxynitrides, the interface's own dipole and the other properties are unchecked.", "properties": {"barrier for holes": {"bar": "missed, with an error in a change of 0.63 eV, where 0.5 was allowed and predicting no change gives 1.03", "least_change_taken_as_resolved": "0.65 eV"}}, "failed": {"barrier for electrons": "an error in a change of 1.63 eV, against a bar of 0.50 and 1.60 for predicting no change"}}, "known_limit": "Against 12 measured cases on GaN and SiC, ten of this method's conduction edges were within about 0.8 eV, as often high as low. MgO's was about 3 eV too low, and that of an oxide of Al and Ti 1.5 eV too high. So a change in the barrier for electrons between insulators was no better than predicting none. Where our DFT code holds a lanthanide's 4f shell in the core, it uses pslibrary's PAW files with an added f projector. That projector was set by agreement with VASP, so a repeat in VASP isn't wholly independent.", "caveats": ["The learned potential treated Dy as Y. DFT has Dy with its 4f shell in the core, so the edges leave out any 4f levels.", "By our own rule, a cell is partly crystallised if its cations' strongest Bragg peak is over half a perfect crystal's. Glassy ones have 0.15 to 0.4 of it, and some lie between.", "The hybrid's gaps of these glasses can miss those of real films by about 2 eV either way. Silica's is 9.9 eV against a measured 8.9 (Afanas'ev and Stesmans, 2000), and MgO's barriers on GaN are 2.3 eV for holes and 0.1 for electrons, against a measured 1.2 and 2.8 (Supardan and colleagues, 2019)."], "quench_ps": 14.1, "partly_crystallised": false, "density_g_cm3": 7.222, "optical_permittivity_zz": 3.952, "gap_ev": {"r2scan": 2.528, "hse06": 3.635, "dielectric_dependent_pbe0": 4.393, "dielectric_dependent_pbe0_with_vibrations": 4.231}, "cations": {"Dy": {"anions_around": 6.308, "median_bond_angstrom": 2.291}, "Zn": {"anions_around": 3.846, "median_bond_angstrom": 1.974}}, "largest_force_left_ev_angstrom": 0.031, "structure_from_learned_potential": {"lattice_angstrom": [[11.731, 0.0, 0.0], [0.0, 11.731, 0.0], [0.0, 0.0, 11.731]], "sites_fractional": [["O", 0.3503, 0.3651, 0.9564], ["O", 0.1435, 0.3108, 0.1183], ["O", 0.7481, 0.0068, 0.881], ["O", 0.2453, 0.1799, 0.9411], ["O", 0.3738, 0.4489, 0.4784], ["O", 0.3201, 0.5969, 0.6697], ["O", 0.5009, 0.3827, 0.7422], ["Zn", 0.4408, 0.3314, 0.5917], ["Zn", 0.3128, 0.0422, 0.6684], ["Zn", 0.1613, 0.8815, 0.1267], ["O", 0.3761, 0.347, 0.2627], ["O", 0.6821, 0.0514, 0.5879], ["O", 0.5215, 0.609, 0.8753], ["O", 0.4828, 0.7615, 0.6347], ["Dy", 0.3701, 0.4976, 0.8267], ["O", 0.9251, 0.8481, 0.5229], ["Zn", 0.6502, 0.2979, 0.7418], ["Dy", 0.4196, 0.7023, 0.0136], ["Zn", 0.4353, 0.8363, 0.4974], ["Zn", 0.0463, 0.1821, 0.1272], ["O", 0.2221, 0.547, 0.2435], ["Zn", 0.9353, 0.6959, 0.4617], ["Zn", 0.2913, 0.33, 0.4055], ["Dy", 0.8935, 0.6065, 0.9139], ["Zn", 0.1812, 0.6128, 0.0941], ["Zn", 0.5214, 0.2817, 0.3189], ["Dy", 0.641, 0.8942, 0.3219], ["O", 0.9673, 0.4312, 0.942], ["O", 0.039, 0.2613, 0.8043], ["Dy", 0.6765, 0.8863, 0.0372], ["Dy", 0.1468, 0.3547, 0.9247], ["Dy", 0.7764, 0.1604, 0.2614], ["Zn", 0.8283, 0.8583, 0.8242], ["O", 0.5903, 0.1319, 0.2901], ["Zn", 0.4796, 0.0598, 0.1773], ["Zn", 0.8726, 0.387, 0.056], ["Dy", 0.9734, 0.9344, 0.3347], ["O", 0.2044, 0.9161, 0.9704], ["O", 0.0873, 0.6097, 0.4801], ["O", 0.472, 0.9729, 0.4163], ["Zn", 0.3608, 0.9244, 0.9042], ["O", 0.4996, 0.5893, 0.1409], ["Dy", 0.4252, 0.5325, 0.3009], ["O", 0.7957, 0.9954, 0.3649], ["O", 0.7379, 0.8057, 0.1949], ["Dy", 0.8967, 0.7239, 0.1508], ["O", 0.0299, 0.3933, 0.6002], ["O", 0.7565, 0.3371, 0.6294], ["O", 0.8048, 0.2516, 0.8427], ["Zn", 0.1509, 0.056, 0.9011], ["Dy", 0.7019, 0.4128, 0.465], ["Dy", 0.6813, 0.1948, 0.9781], ["Dy", 0.6057, 0.9907, 0.7584], ["O", 0.6958, 0.8105, 0.7358], ["O", 0.15, 0.7641, 0.6852], ["O", 0.0421, 0.6778, 0.0317], ["O", 0.0288, 0.6012, 0.7923], ["Zn", 0.9042, 0.0029, 0.0668], ["O", 0.9704, 0.9205, 0.7849], ["O", 0.5893, 0.1674, 0.811], ["Dy", 0.4127, 0.2157, 0.8451], ["Dy", 0.1554, 0.2505, 0.6605], ["O", 0.6794, 0.7998, 0.4732], ["O", 0.1961, 0.2189, 0.4593], ["O", 0.7749, 0.5446, 0.7763], ["O", 0.1543, 0.0637, 0.7301], ["Dy", 0.1816, 0.7006, 0.3477], ["Dy", 0.9245, 0.1098, 0.8067], ["Zn", 0.6357, 0.495, 0.8447], ["O", 0.7513, 0.0491, 0.1047], ["O", 0.6301, 0.3844, 0.963], ["O", 0.9946, 0.7391, 0.3115], ["O", 0.8199, 0.7779, 0.9713], ["Zn", 0.1293, 0.415, 0.2421], ["O", 0.2584, 0.5904, 0.9526], ["Dy", 0.649, 0.4748, 0.1217], ["O", 0.2849, 0.9227, 0.5593], ["Zn", 0.9797, 0.474, 0.4631], ["O", 0.0172, 0.3749, 0.342], ["O", 0.345, 0.2091, 0.6597], ["Zn", 0.3153, 0.7711, 0.6789], ["O", 0.2169, 0.4045, 0.7552], ["O", 0.8135, 0.256, 0.4182], ["O", 0.4941, 0.1589, 0.0391], ["Zn", 0.7788, 0.9262, 0.5267], ["O", 0.5273, 0.8557, 0.9278], ["Zn", 0.4441, 0.5807, 0.5724], ["O", 0.4185, 0.0219, 0.7908], ["O", 0.3786, 0.7135, 0.3796], ["Dy", 0.3317, 0.2438, 0.1054], ["O", 0.5996, 0.4317, 0.3005], ["Dy", 0.1388, 0.5583, 0.6531], ["O", 0.553, 0.2657, 0.4868], ["O", 0.9446, 0.1438, 0.6136], ["O", 0.9944, 0.897, 0.1466], ["O", 0.8365, 0.5634, 0.4911], ["O", 0.3251, 0.1003, 0.2295], ["O", 0.7679, 0.299, 0.1318], ["Dy", 0.7101, 0.6722, 0.6023], ["Dy", 0.0041, 0.2067, 0.4317], ["Zn", 0.3744, 0.8318, 0.2492], ["Dy", 0.1467, 0.7436, 0.8753], ["O", 0.5084, 0.8931, 0.1735], ["Dy", 0.0729, 0.9245, 0.6243], ["O", 0.816, 0.5525, 0.0921], ["O", 0.0039, 0.1043, 0.9871], ["Zn", 0.5633, 0.1012, 0.4704], ["O", 0.3348, 0.771, 0.8464], ["O", 0.0812, 0.0243, 0.4512], ["Zn", 0.7889, 0.1813, 0.5695], ["Zn", 0.5386, 0.7504, 0.7924], ["Dy", 0.9014, 0.3856, 0.7487], ["O", 0.5953, 0.544, 0.5444], ["O", 0.2784, 0.7509, 0.135], ["Dy", 0.2648, 0.0368, 0.3967], ["O", 0.2074, 0.8868, 0.2974], ["O", 0.9708, 0.1255, 0.2576]]}, "structure_after_r2scan": {"lattice_angstrom": [[11.428, 0.157, -0.005], [0.157, 11.796, 0.191], [-0.005, 0.191, 11.886]], "sites_fractional": [["O", 0.3458, 0.3693, 0.9571], ["O", 0.1328, 0.3162, 0.1167], ["O", 0.7555, 0.0041, 0.8859], ["O", 0.244, 0.1831, 0.9502], ["O", 0.3665, 0.445, 0.4798], ["O", 0.3174, 0.6007, 0.6677], ["O", 0.5032, 0.3875, 0.7436], ["Zn", 0.4417, 0.3312, 0.5951], ["Zn", 0.3126, 0.0499, 0.6736], ["Zn", 0.1631, 0.8799, 0.1277], ["O", 0.3718, 0.3479, 0.2663], ["O", 0.6802, 0.0484, 0.5905], ["O", 0.5216, 0.6075, 0.88], ["O", 0.4959, 0.7448, 0.6362], ["Dy", 0.3661, 0.5041, 0.8276], ["O", 0.926, 0.8457, 0.5224], ["Zn", 0.6523, 0.291, 0.7384], ["Dy", 0.4142, 0.6997, 0.011], ["Zn", 0.4805, 0.8159, 0.4905], ["Zn", 0.0456, 0.1801, 0.1252], ["O", 0.2215, 0.547, 0.2407], ["Zn", 0.9356, 0.6965, 0.4612], ["Zn", 0.2867, 0.3268, 0.4088], ["Dy", 0.8844, 0.6083, 0.9113], ["Zn", 0.1791, 0.616, 0.0911], ["Zn", 0.5208, 0.2775, 0.3232], ["Dy", 0.6443, 0.9077, 0.3147], ["O", 0.9595, 0.4325, 0.9318], ["O", 0.0375, 0.2626, 0.8021], ["Dy", 0.6725, 0.8887, 0.0404], ["Dy", 0.1415, 0.353, 0.9224], ["Dy", 0.7766, 0.1618, 0.2613], ["Zn", 0.8327, 0.857, 0.828], ["O", 0.5881, 0.1256, 0.2945], ["Zn", 0.4748, 0.0638, 0.1755], ["Zn", 0.8804, 0.3903, 0.0591], ["Dy", 0.9784, 0.9304, 0.3299], ["O", 0.2079, 0.9143, 0.9739], ["O", 0.0909, 0.6082, 0.4782], ["O", 0.47, 0.9664, 0.4212], ["Zn", 0.3619, 0.9204, 0.9008], ["O", 0.4985, 0.5877, 0.141], ["Dy", 0.4291, 0.5293, 0.3028], ["O", 0.7998, 0.9965, 0.3666], ["O", 0.7389, 0.808, 0.197], ["Dy", 0.8982, 0.7209, 0.1489], ["O", 0.0268, 0.4012, 0.6066], ["O", 0.7548, 0.3353, 0.6231], ["O", 0.8048, 0.2476, 0.8353], ["Zn", 0.1576, 0.0579, 0.9072], ["Dy", 0.7089, 0.4169, 0.4592], ["Dy", 0.6871, 0.1973, 0.9797], ["Dy", 0.6093, 0.9937, 0.7626], ["O", 0.7007, 0.8129, 0.7338], ["O", 0.1451, 0.7652, 0.6751], ["O", 0.0372, 0.6783, 0.0236], ["O", 0.0217, 0.6164, 0.7926], ["Zn", 0.9008, 0.0034, 0.0601], ["O", 0.9855, 0.9097, 0.7979], ["O", 0.5911, 0.1663, 0.8177], ["Dy", 0.4121, 0.2193, 0.8533], ["Dy", 0.1553, 0.2592, 0.661], ["O", 0.6667, 0.8048, 0.4698], ["O", 0.2008, 0.2092, 0.4682], ["O", 0.7676, 0.5466, 0.7681], ["O", 0.1479, 0.069, 0.7382], ["Dy", 0.1856, 0.6969, 0.3443], ["Dy", 0.9338, 0.1075, 0.8036], ["Zn", 0.6298, 0.4865, 0.8383], ["O", 0.7459, 0.0492, 0.1094], ["O", 0.6327, 0.3827, 0.9642], ["O", 0.9952, 0.7376, 0.3092], ["O", 0.811, 0.7746, 0.9743], ["Zn", 0.1303, 0.4158, 0.2406], ["O", 0.2612, 0.601, 0.9522], ["Dy", 0.6488, 0.4713, 0.1184], ["O", 0.2798, 0.932, 0.5734], ["Zn", 0.9874, 0.4742, 0.4631], ["O", 0.0278, 0.3708, 0.3507], ["O", 0.346, 0.2158, 0.6716], ["Zn", 0.3174, 0.7786, 0.6679], ["O", 0.2126, 0.4107, 0.7581], ["O", 0.8132, 0.2529, 0.4153], ["O", 0.4957, 0.1674, 0.0423], ["Zn", 0.776, 0.924, 0.5263], ["O", 0.5271, 0.8507, 0.929], ["Zn", 0.4371, 0.5727, 0.5684], ["O", 0.4203, 0.0274, 0.7967], ["O", 0.3891, 0.709, 0.3791], ["Dy", 0.3293, 0.2521, 0.1095], ["O", 0.603, 0.4234, 0.2967], ["Dy", 0.1324, 0.5675, 0.6556], ["O", 0.548, 0.259, 0.4881], ["O", 0.9456, 0.1344, 0.6118], ["O", 0.9926, 0.8953, 0.1427], ["O", 0.8346, 0.5648, 0.4892], ["O", 0.3195, 0.1049, 0.2315], ["O", 0.7756, 0.2961, 0.1291], ["Dy", 0.7006, 0.6699, 0.6027], ["Dy", 0.0063, 0.1968, 0.43], ["Zn", 0.3784, 0.8283, 0.2496], ["Dy", 0.1327, 0.7603, 0.8638], ["O", 0.5077, 0.9002, 0.1735], ["Dy", 0.0737, 0.9316, 0.6219], ["O", 0.819, 0.5494, 0.0951], ["O", 0.003, 0.1079, 0.9872], ["Zn", 0.5574, 0.0958, 0.4726], ["O", 0.3311, 0.7765, 0.8338], ["O", 0.0814, 0.0189, 0.448], ["Zn", 0.7856, 0.1797, 0.5661], ["Zn", 0.5422, 0.7498, 0.7962], ["Dy", 0.8948, 0.3886, 0.747], ["O", 0.5908, 0.5465, 0.525], ["O", 0.2785, 0.748, 0.143], ["Dy", 0.27, 0.029, 0.4001], ["O", 0.2071, 0.8852, 0.3001], ["O", 0.9741, 0.1227, 0.2576]]}, "run_times": ["r²SCAN and HSE06 on the channel's crystal in our DFT code (4 atoms): 11 s on 16 vCPUs (Intel Xeon).", "melt, quench and vibrations of the glass with PET-MAD, 6 runs (117 atoms): 1,708 to 1,811 s each on 4 vCPUs (AMD EPYC).", "r²SCAN relaxation of the glass in our DFT code, 6 runs (117 atoms): 115 to 1,409 s each on 16 vCPUs (AMD EPYC).", "levels of the glass in our DFT code, once with HSE06 and twice with dielectric-dependent PBE0, 6 runs (117 atoms): 348 to 911 s each on 16 vCPUs (AMD EPYC, Intel Xeon).", "melt and quench of the insulator on the channel with PET-MAD, 10 runs (294 atoms): 773 to 1,813 s each on 16 vCPUs (AMD EPYC, Intel Xeon).", "r²SCAN relaxation of the stack in our DFT code, 10 runs (384 atoms): 349 to 918 s each on 16 vCPUs (AMD EPYC)."]}